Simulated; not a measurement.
{"formula": "YBi15O24", "space_group": "Pm", "property": "relaxed structure and formation energy", "method": {"name": "r²SCAN", "program": "dft", "known_error": "On oxides and halides in our tests, it missed measured formation enthalpies by 0.07 eV per atom and volumes by 1% on average. Its competing phases and elements may have used any of our builds. Put on one zero, their energies agreed within 0.13 meV per atom in nine of ten, but about one magnetic run in fifty ended in another state."}, "notes": ["The values with spin–orbit coupling rest on a further run, with no atom moved. All the others leave it out. In our tests on four compounds of Pb, formation energies lay 0.12 eV per atom below measured enthalpies on average without the coupling, and 0.03 below with it.", "The hull is built from a list of measured and predicted phases of these elements, in the same method. Most of those were relaxed by a learned potential and then loosely by DFT, which in a few left the potential's cell as it was.", "In our tests the cohesive energies of 22 transition metals missed by 0.4 eV per atom on average, and a compound carries its elements' errors in proportion.", "Without spin–orbit coupling, which lowers free atoms of Tl, Pb, Bi and Po, the cohesive energy is too high.", "A label such as Bi1 counts that element's sites, in the structure's order.", "The formation energy is relative to hcp Y (ferromagnetic in r²SCAN, unlike the real metal; the moments lower that metal by about 40 meV per Y atom), rhombohedral Bi and O₂ molecules.", "Our list of phases has no other structure of this formula, so none was compared.", "The relaxed crystal is itself among the listed phases, one from the Materials Project.", "The gap in r²SCAN is typically 20 to 30% too narrow, by our tests.", "With spin–orbit coupling a gap in r²SCAN is usually too narrow, so it needn't be nearer the real one than the gap without."], "caution": "Some of these results are doubtful; see the notes after them.", "structure": {"cell": {"a": 7.856, "b": 7.679, "c": 11.31, "beta": 91.13}, "sites": [["Y", "1a", -0.0014, 0, -0.0043], ["Bi", "1a", 0.0303, 0, 0.5055], ["Bi", "1a", 0.5288, 0, 0.0175], ["Bi", "1a", 0.5477, 0, 0.5073], ["Bi", "1b", 0.0481, 0.5, 0.5064], ["Bi", "1b", 0.0587, 0.5, 0.0184], ["Bi", "1b", 0.5334, 0.5, 0.5184], ["Bi", "1b", 0.5373, 0.5, 0.0153], ["Bi", "2c", 0.2705, 0.2498, 0.26], ["Bi", "2c", 0.2916, 0.252, 0.7618], ["Bi", "2c", 0.7745, 0.2451, 0.2566], ["Bi", "2c", 0.7902, 0.2476, 0.7599], ["O", "1a", 0.7703, 0, 0.0922], ["O", "1a", 0.7851, 0, 0.3375], ["O", "1a", 0.7918, 0, 0.588], ["O", "1a", 0.7922, 0, 0.8369], ["O", "1b", 0.2723, 0.5, 0.1852], ["O", "1b", 0.2927, 0.5, 0.4349], ["O", "1b", 0.2898, 0.5, 0.6863], ["O", "1b", 0.2943, 0.5, 0.9343], ["O", "2c", 0, 0.2768, 0.8866], ["O", "2c", 0.0953, 0.2031, 0.6308], ["O", "2c", 0.1033, 0.2015, 0.117], ["O", "2c", 0.4882, 0.2039, 0.1438], ["O", "2c", 0.4937, 0.1999, 0.6388], ["O", "2c", 0.602, 0.2973, 0.3948], ["O", "2c", 0.5997, 0.2996, 0.8903], ["O", "2c", 0.9969, 0.3002, 0.3742]], "relaxed_in": "r²SCAN", "before_relaxation": {"source": "a calculated one from the Materials Project", "space_group": "Pm", "cell": {"a": 7.935, "b": 7.768, "c": 11.366, "beta": 90.89}, "sites": [["Y", "1a", 0, 0, 0], ["Bi", "1a", 0.0289, 0, 0.5055], ["Bi", "1a", 0.5352, 0, 0.0109], ["Bi", "1a", 0.5484, 0, 0.5053], ["Bi", "1b", 0.0512, 0.5, 0.5143], ["Bi", "1b", 0.058, 0.5, 0.0204], ["Bi", "1b", 0.5322, 0.5, 0.516], ["Bi", "1b", 0.5341, 0.5, 0.0161], ["Bi", "2c", 0.2784, 0.2518, 0.2615], ["Bi", "2c", 0.2938, 0.2542, 0.7648], ["Bi", "2c", 0.7828, 0.2437, 0.2564], ["Bi", "2c", 0.7933, 0.2454, 0.7581], ["O", "1a", 0.7725, 0, 0.0982], ["O", "1a", 0.7903, 0, 0.3439], ["O", "1a", 0.7905, 0, 0.5934], ["O", "1a", 0.7932, 0, 0.8422], ["O", "1b", 0.2805, 0.5, 0.1799], ["O", "1b", 0.2903, 0.5, 0.43], ["O", "1b", 0.2898, 0.5, 0.6812], ["O", "1b", 0.2921, 0.5, 0.9286], ["O", "2c", 0.0006, 0.2761, 0.89], ["O", "2c", 0.0875, 0.2063, 0.6355], ["O", "2c", 0.0939, 0.2035, 0.1241], ["O", "2c", 0.4859, 0.2085, 0.1362], ["O", "2c", 0.4942, 0.2044, 0.6361], ["O", "2c", 0.5911, 0.295, 0.3874], ["O", "2c", 0.5924, 0.2963, 0.8868], ["O", "2c", 0.9954, 0.2952, 0.3818]]}}, "values": {"formation_energy_eV_per_atom": -1.415, "energy_above_hull_meV_per_atom": 34, "cohesive_energy_eV_per_atom": 4.08, "band_gap_eV": 1.97, "density_g_per_cm3": 8.78, "volume_Å3_per_atom": 17.05, "magnetic_order": "none", "formation_energy_with_spin_orbit_eV_per_atom": -1.256, "band_gap_with_spin_orbit_eV": 1.85, "dimensions_of_bonding": 3, "is_polar": true, "nearest_neighbours_Å": {"Bi–O": 2.06, "Y–O": 2.12}, "neighbours": {"Y": "6 O at 2.12 to 2.46 Å", "Bi1, Bi3, Bi4 and Bi6": "6 O (3 at 2.10 to 2.19 and 3 at 2.65 to 2.76 Å) [BiO₃ trigonal pyramid]", "Bi2, Bi7, Bi8 and Bi11": "6 O (3 at 2.06 to 2.21 and 3 at 2.56 to 3.01 Å)", "Bi5": "6 O at 2.10 to 2.57 Å", "Bi9": "6 O (3 at 2.09 to 2.17 and 3 at 2.72 to 2.82 Å) [BiO₃ trigonal pyramid]", "Bi10": "5 O (3 at 2.09 to 2.21 and 2 at 2.58 to 2.65 Å) [1 more O at 3.07 Å]", "O1": "3 Bi (1 at 2.06 and 2 at 2.65 Å) and 1 Y at 2.12 Å", "O2, O3, O7, O8 and O12": "4 Bi (2 at 2.09 to 2.21 and 2 at 2.58 to 2.76 Å, the nearest two 127 to 132° apart)", "O4": "3 Bi (2 at 2.09 and 1 at 2.94 Å, the nearest two 131° apart) and 1 Y at 2.40 Å", "O5": "4 Bi (2 at 2.10, 1 at 2.50 and 1 at 2.86 Å, the nearest two 132° apart)", "O6, O13 and O16": "4 Bi (2 at 2.10 to 2.21 and 2 at 2.56 to 2.76 Å, the nearest two 131 to 136° apart)", "O9": "3 Bi (1 at 2.17, 1 at 2.31 and 1 at 2.72 Å) and 1 Y at 2.46 Å", "O10 and O15": "4 Bi (2 at 2.15 to 2.16 and 2 at 2.70 to 2.85 Å, the nearest two 137 to 139° apart)", "O11": "2 Bi at 2.10 and 2.57 Å and 1 Y at 2.22 Å", "O14": "4 Bi (2 at 2.13 to 2.17, 1 at 2.65 and 1 at 3.01 Å, the nearest two 141° apart)"}, "shortest_distances_of_other_pairs_Å": {"Y–Bi": 3.64, "Bi–Bi": 3.71}, "lowest_mixture_of_other_formulas": [{"formula": "Bi2O3", "space_group": "P2_1/c", "share_of_atoms": 0.833, "formation_energy_eV_per_atom": -1.284, "structure_is_from": "the Materials Project"}, {"formula": "Y3Bi5O12", "space_group": "I-43m", "share_of_atoms": 0.167, "formation_energy_eV_per_atom": -2.28, "structure_is_by_analogy": true}], "energy_above_that_mixture_meV_per_atom": 34}, "notes_on_the_results": {"notes": ["DFT reaches this structure both by itself and after a learned potential has taken the relaxation's first steps. No distortion of lower symmetry was looked for, except any that an order of spins or orbitals brings, so the crystal may be unstable against one.", "Through its 6 O, Y shares edges with 5 Bi, and corners with 6 Bi. Through its 5 to 6 O, each Bi shares edges with 0 to 2 Y and 5 to 7 Bi, and corners with 0 to 1 Y and 2 to 4 Bi (Bi–O–Bi 89 to 141°).", "The strongest bonds, judged by their lengths, form layers, but the longer bonds between those add up to enough for the network to count as three-dimensional. They wouldn't if all were about 0.1 Å longer, so calling it three-dimensional says little about how firmly the layers hold.", "No moments survive from a start with parallel spins.", "Whether the band gap is direct is left open, since the calculated cell is nearly 2 copies of a smaller one, whose bands it folds together.", "Its band edges weren't searched for again with spin–orbit coupling, so its gap with that may be too wide."]}, "run_times": {"relaxation_and_ground_state": ["The learned potential PET-MAD, first guess at the structure, which DFT may not use (40 atoms): 16 s on 4 vCPUs (AMD EPYC).", "r²SCAN single point, 3 runs (40 atoms): from 17 s (8 k-points) to 86 s (18 k-points, spin-polarised) on 4 vCPUs (Intel Xeon 6975P-C), summing to 2.9 min.", "r²SCAN relaxation, 2 runs (40 atoms): 42 s (8 k-points, 7 steps) and 2.3 min (18 k-points, 10 steps) on 4 vCPUs (Intel Xeon 6975P-C).", "r²SCAN relaxation (40 atoms, 60 k-points, 2 steps): 4 s on one H100 GPU.", "r²SCAN single point with band energies (40 atoms, 18 k-points, bands at 67 k-points): 4 s on one H100 GPU.", "r²SCAN single point with band energies, 2 runs (40 atoms, 18 k-points): 90 s (bands at 20 k-points) and 2.2 min (bands at 10 k-points) on 4 vCPUs (Intel Xeon).", "r²SCAN+SOC single point with band energies (40 atoms, 8 k-points, bands at 14 k-points): 66 s on 16 vCPUs (AMD EPYC).", "Together these used 57 vCPU-minutes and 8 s of an H100."]}}